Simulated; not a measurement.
{"formula": "MgTiN2", "space_group": "R-3m", "property": "point defect", "of": {"defect": "N vacancy"}, "method": {"name": "DD-RSH-CAM supercell at one k-point, with the atoms held where r²SCAN left them after a search in PBEsol, and corrected for its size", "program": "Our DFT code for the hybrid's energies, with VASP 6.6.1 for the search and the defect's orbitals, our DFT code for the band gap and the permittivities, and pydefect 0.10.1 for the correction", "known_error": "Seven anion vacancies' levels were 0.2 eV from measured ones on average. Those checks against measurement, and any on this hybrid's levels in the notes, took its energies from VASP, and weren't repeated with our DFT code's, which are used here."}, "caution": "Some of these results are doubtful; see the notes after them.", "values": {"host_band_gap_eV": 1.41, "stable_charges": [3, 2, 1, 0], "further_charges_may_be_stable": true, "transition_levels": [{"charges": "+3/+2", "above_valence_band_eV": 0.91, "below_conduction_band_eV": 0.51}, {"charges": "+2/+1", "above_valence_band_eV": null, "below_conduction_band_eV": null}, {"charges": "+1/0", "above_valence_band_eV": null, "below_conduction_band_eV": null}]}, "structure": {"cell": {"a": 3.01, "c": 14.938}, "sites": [["Mg", "3a", 0, 0, 0], ["Ti", "3b", 0, 0, 0.5], ["N", "6c", 0, 0, 0.2431]], "relaxed_in": "r²SCAN", "starting_structure": "a calculated one from the Materials Project"}, "ground_state": {"method": "r²SCAN", "program": "our DFT code", "energy_above_hull_meV_per_atom": 0, "magnetic_order": "none"}, "notes_on_the_results": {"notes": ["By its imaginary polar vibration the perfect crystal would distort at 0 K, and these numbers are for the undistorted form.", "Charges from +3 to +1 were calculated, in a supercell of 80 atoms whose images lie 10.0 Å apart. There, at one mean-value k-point, away from Γ, VASP relaxed five defect structures with PBEsol, and then, with r²SCAN, the best at each charge that the defect held. A relaxation stops, often at its first step in the second functional, once it is predicted to gain under 4 meV more in the first or 8 meV in the second, and that gain is counted. One that runs out of steps may have up to 50 meV left. The size correction (after Kumagai and Oba) uses a static permittivity taken as 22 to over 200 by axis. In our DFT code's perturbation theory with r²SCAN a polar vibration is imaginary, at 51i cm⁻¹, so the crystal has no static permittivity of its own, and that vibration is taken as real and very soft.", "VASP then ran DD-RSH-CAM on three of the defect's structures and on the perfect cell, with the atoms held. Those are the states that were stable in r²SCAN or might become so, and the hybrid hasn't tested any other charge. The valence-band top is the perfect cell's highest level, moved by r²SCAN's step from its k-point to the true top, and the gap of 1.4 eV is DD-RSH-CAM's by our DFT code. DD-RSH-CAM's share of exact exchange falls from 100% at short range to 10% at long range, which is the inverse of the crystal's electronic permittivity, and is half way between at 0.3 Å. Where a band edge is made of d levels whose shell isn't full, DD-RSH-CAM's gap can be far too wide: by 1 to 3 eV in the monoxides from MnO to NiO (Liu et al., 2020, J. Phys.: Condens. Matter 32, 015502). In our tests it is 0.7 eV too wide in TiO₂, whose shell is empty, and in LiCoO₂, whose cobalt has no moment, it is 6.5 eV where HSE06 gives 4.2. Our DFT code then ran each of VASP's DD-RSH-CAM supercells again, with its own PAW files, starting from VASP's spins, and sought no other spin. The hybrid's energies and forces, the potentials for its size corrections and the perfect cell's levels are all our DFT code's. VASP's runs give only the shapes and heights of the defect's orbitals, which decide whether a state counts, and the atoms' shares of the spin.", "A carrier that is widely spread in r²SCAN isn't shown to be localised in the hybrid. In so small a cell its exchange with itself and the size correction then make its level too deep, so that isn't settled.", "As the Fermi level rises through the gap, the defect's charge goes from +3 to +2, then +1, then 0. (+3/+2) lies 0.91 eV above the valence-band top and 0.51 eV below the conduction-band bottom. (+2/+1) isn't settled, and came out 1.31 eV above the valence-band top and 0.10 eV below the conduction-band bottom. (+1/0) is shallow: no supercell had that charge, and a hydrogen-like model with a calculated band mass of 0.47 free-electron masses binds it by under 0.01 eV. No negative state was found to be stable in the gap.", "Counting from the valence-band top, the study from r²SCAN's energies, in HSE06's gap of 1.3 eV, has (+3/+2) at 0.80 eV; (+2/+1) not settled; (+1/0) not settled. That puts (+3/+2) 0.49 eV below HSE06's conduction-band bottom. Not all of that study's levels are settled.", "At a charge of +3, its 3 nearest Ti (at first 2.08 Å away) move about 0.25 Å outwards, and its 3 nearest Mg (at first 2.20 Å away) move about 0.15 Å outwards. At a charge of +2, with one unpaired electron and 38% of the atoms' spin on three Ti, its 3 nearest Ti (at first 2.08 Å away) move about 0.2 Å outwards, and its 3 nearest Mg (at first 2.20 Å away) move about 0.1 Å outwards. At a charge of +1, its 3 nearest Ti (at first 2.08 Å away) move about 0.15 Å outwards, and its 3 nearest Mg (at first 2.20 Å away) move about 0.05 Å outwards.", "No run was made at a charge of 0, so a deeper state there isn't ruled out. No run was made at a negative charge, since the search stops where PBEsol shows no level of the defect's own for more electrons, so such a state isn't ruled out.", "The remaining notes are on the crystal's structure and ground state.", "Learned potentials relaxed some other structures of this formula and put them higher, and DFT didn't calculate them, so one may still be lower.", "At its size, the gap in r²SCAN is typically 20 to 40% too narrow, by our tests, and can be under half the real one."]}, "run_times": {"this_property": ["Our DFT code, r²SCAN DFPT permittivity and Born charges with their ground state (4 atoms, 392 k-points, further k-points of its own for the field's response): 11 s on 4 vCPUs (AMD EPYC).", "Our DFT code, RPA@r²SCAN dielectric matrix at one q-point with its ground state (4 atoms, 16 k-points, 351 empty bands, 150 eV screening cutoff): 4 s on 4 vCPUs (AMD EPYC).", "Our DFT code, DD-RSH-CAM single point (4 atoms, 392 k-points): 12 s on 16 vCPUs (AMD EPYC).", "Our DFT code, r²SCAN single point (4 atoms, 256 k-points): 5 s on 4 vCPUs (AMD EPYC).", "Our DFT code, HSE06 single point (4 atoms, 392 k-points): 10 s on 16 vCPUs (AMD EPYC).", "Our DFT code, r²SCAN single point with band energies (4 atoms, 500 k-points, bands at 4 k-points): 4 s on 4 vCPUs (AMD EPYC).", "Our DFT code, r²SCAN DFPT Γ-point phonons, permittivity and Born charges with their ground state (4 atoms, 392 k-points, further k-points of its own for the field's response): 20 s on 4 vCPUs (AMD EPYC).", "pydefect, finite-size charge corrections, 14 runs: 2 to 4 s each on 4 vCPUs, summing to 40 s.", "Our DFT code, DD-RSH-CAM single point of a supercell, 4 runs (1 k-point): from 6.0 min (79 atoms, spin-polarised) to 11 min (80 atoms) on 4 vCPUs (Intel Xeon), summing to 30 min.", "Its runs, timed or not, include those on the perfect crystal, and the semilocal search for the defect's structures."]}}